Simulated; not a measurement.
{"formula": "NbPt9Zn2", "space_group": "P4/mmm", "property": "electric field gradients and quadrupole couplings", "method": {"name": "r²SCAN", "program": "dft", "known_error": "These runs use's own PAW data, which differ from the ground state's."}, "notes": ["The gradients are for atoms at rest. Vzz is the tensor's principal value of largest size. A coupling is the size of eQVzz/h, for the isotope's tabulated quadrupole moment Q (Stone, IAEA, INDC(NDS)-0833, 2021). A site's number counts its element's sites in the structure's order.", "Spin–orbit coupling is left out, which can move the gradients at and beside Pt. In our tests it moved some heavy elements' by next to nothing, and Bi's in Bi₂Se₃ by over half."], "caution": "Some of these results are doubtful; see the notes after them.", "values": {"sites": {"Nb": {"Vzz_1e21_V_per_m2": -0.24, "asymmetry": 0.0, "isotope": "93Nb", "quadrupole_coupling_size_MHz": 1.86, "highest_NQR_line_MHz": 0.31}, "Pt1": {"Vzz_1e21_V_per_m2": -8.9, "asymmetry": 0.0, "Vzz_axis": "along c"}, "Pt2": {"Vzz_1e21_V_per_m2": -7.86, "asymmetry": 0.28, "Vzz_axis": "at right angles to c"}, "Pt3": {"Vzz_1e21_V_per_m2": -5.9, "asymmetry": 0.0, "Vzz_axis": "along c"}, "Pt4": {"Vzz_1e21_V_per_m2": -7.17, "asymmetry": 0.15, "Vzz_axis": "at right angles to c"}, "Zn": {"Vzz_1e21_V_per_m2": 0.39, "asymmetry": 0.0, "isotope": "67Zn", "quadrupole_coupling_size_MHz": 1.14, "highest_NQR_line_MHz": 0.341}}}, "structure": {"cell": {"a": 3.929, "c": 11.696}, "sites": [["Nb", "1a", 0, 0, 0], ["Pt", "1c", 0.5, 0.5, 0], ["Pt", "2e", 0, 0.5, 0.5], ["Pt", "2h", 0.5, 0.5, 0.3343], ["Pt", "4i", 0, 0.5, 0.1669], ["Zn", "2g", 0, 0, 0.3401]], "relaxed_in": "r²SCAN", "starting_structure": "a calculated one from the Alexandria database"}, "ground_state": {"method": "r²SCAN", "program": "dft", "energy_above_hull_meV_per_atom": 0, "magnetic_order": "none"}, "notes_on_the_results": {"notes": ["By Löwdin's projections in the DFT code, Pt1's d orbitals hold 8.92 electrons, and dxy + dx²−y² − (dxz + dyz)/2 − dz² is −0.05, with z along the axis of Vzz; Pt2's d orbitals hold 9.06 electrons, and dxy + dx²−y² − (dxz + dyz)/2 − dz² is +0.13, with z along the axis of Vzz; Pt4's d orbitals hold 8.97 electrons, and dxy + dx²−y² − (dxz + dyz)/2 − dz² is +0.03, with z along the axis of Vzz. These counts move charge from anions to cations, so they compare only between sites with like neighbours, and to about 0.03 electron. A positive imbalance makes Vzz more positive, but uneven p orbitals, which aren't counted, often outweigh it.", "The gradient at Pt1, Pt2, Pt3 and Pt4 is what is left of large parts that cancel.", "At Nb and Zn, a coarser mesh of k-points may change the gradient by up to a quarter, or by 0.04 × 10²¹ V/m² where it is small.", "We haven't compared a gradient at Pt1, Pt2, Pt3 and Pt4 with measurement, so the known error doesn't cover it."]}, "run_times": {"this_property": ["r²SCAN single point with electric field gradients (12 atoms, 1,024 k-points): 1.7 min on 4 vCPUs (Intel Xeon).", "r²SCAN single point with electric field gradients on a coarser k-mesh as a check (12 atoms, 486 k-points): 53 s on 4 vCPUs (Intel Xeon).", "r²SCAN single point (12 atoms, 486 k-points): 38 s on 4 vCPUs (AMD EPYC).", "Together these used 13 vCPU-minutes."]}}